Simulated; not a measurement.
{"formula": "Mg3ZnTe4", "space_group": "P-43m", "property": "orbital make-up of the electronic states", "method": {"name": "r²SCAN+rVV10, with Löwdin's projections of the states", "program": "our DFT code", "known_error": "In our tests on 61 crystals, our DFT code and VASP agreed within 0.05 eV on a centre and 1 point on a share nine times in ten, but another choice of orbitals often changes a share by 10 to 60% of itself, and typically moves a centre by 0.1 eV, or by 0.3 for an early metal's d and 0.7 for a metal's p."}, "notes": ["Our DFT code projects the states on free atoms' orbitals, made orthogonal by Löwdin's method, and our own script averages over energy, so counts and shares are approximate.", "A shell's centre is the mean energy of the middle 80% of its filled states, over all its element's atoms, and its marks are the means around their 10% and 90% points. Its count includes its share of the bonds, so a formally empty shell has one too.", "In our tests against measurement (in arXiv:1505.05245 and arXiv:2007.11150), r²SCAN put the d states of Zn and Cd 1.6 to 3.2 eV too high.", "Energies are from the valence-band top, and states are counted down to −17 eV. A shell may have gaps between its marks, so its centre is a mean and needn't be a level. Weight in a distant band can pull a mark far out, and the centre too.", "The shares of the highest filled and the lowest empty state are means over any states that are degenerate with them. Those within 0.3 eV can differ, since a flatter band nearby can outweigh that state.", "These states are calculated without spin–orbit coupling, which would split Te 5p.", "The remaining notes are on the crystal's structure and ground state.", "The gap in r²SCAN+rVV10 is typically 20 to 30% too narrow, by our tests.", "With spin–orbit coupling a gap in r²SCAN+rVV10 is usually too narrow, so it needn't be nearer the real one than the gap without."], "caution": "Some of these results are doubtful; see the notes after them.", "structure": {"cell": {"a": 6.352}, "sites": [["Mg", "3c", 0, 0.5, 0.5], ["Zn", "1a", 0, 0, 0], ["Te", "4e", 0.2421, 0.2421, 0.2421]], "relaxed_in": "r²SCAN+rVV10", "starting_structure": "a calculated one from the Alexandria database"}, "values": {"filled_shells": {"Zn 3d": {"electrons_per_atom": 10.0, "centre_eV": -6.31, "lower_mark_eV": -6.4, "upper_mark_eV": -6.3}, "Te 5s": {"electrons_per_atom": 1.9, "centre_eV": -10.19, "lower_mark_eV": -10.6, "upper_mark_eV": -9.0}, "Te 5p": {"electrons_per_atom": 5.3, "centre_eV": -1.6, "lower_mark_eV": -3.4, "upper_mark_eV": -0.5}}, "shares_within_0.3_eV_of_the_valence_band_top_percent": {"Te 5p": 96, "Zn 3d": 1, "the rest": 3}, "shares_within_0.3_eV_of_the_conduction_band_bottom_percent": {"Te 5p": 20, "Te 5s": 10, "the rest": 69}, "shares_of_the_highest_filled_state_percent": {"Te 5p": 97, "Zn 3d": 1, "the rest": 2}, "shares_of_the_lowest_empty_state_percent": {"Te 5p": 21, "Te 5s": 7, "the rest": 72}}, "ground_state": {"method": "r²SCAN+rVV10", "program": "our DFT code", "energy_above_hull_meV_per_atom": 15, "magnetic_order": "none"}, "notes_on_the_results": {"notes": ["The rest of the states lies in shells that aren't named, such as most elements' outer s, or in no orbital, as between the atoms. At the conduction-band bottom it is so large that the named shells are a poor description. Most metals' empty p shells aren't projected on, so their neighbours' counts and shares take in part of that weight."]}, "run_times": {"this_property": ["Our DFT code, r²SCAN+rVV10 single point with density of states (8 atoms, 4×4×4 k-mesh, 9×9×9 k-mesh for the density of states): 10 s on 16 vCPUs (AMD EPYC)."]}}